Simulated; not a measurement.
{"formula": "Y4Ir7Ga6", "space_group": "Im-3m", "property": "relaxed structure and formation energy", "method": {"name": "r²SCAN", "program": "our DFT code", "known_error": "On alloys and other crystals with few anions or none in our tests, it missed measured formation enthalpies by 0.05 eV per atom and volumes by 1.5% on average. Its competing phases and elements may have used any of our builds. Put on one zero, their energies agreed within 0.13 meV per atom in nine of ten, but about one magnetic run in fifty ended in another state."}, "notes": ["A learned potential took the relaxation's first steps, and DFT finished it. No distortion of lower symmetry was looked for, except any that an order of spins or orbitals brings, so the crystal may be unstable against one.", "The values with spin–orbit coupling rest on a further run, with no atom moved. All the others leave it out. In our tests on six compounds, our DFT code and VASP differed by 0.01 eV per atom on average in the coupling's effect on the formation energy.", "The hull is built from a list of measured and predicted phases of these elements, in the same method. Most of those were relaxed by a learned potential and then loosely by DFT, which in a few left the potential's cell as it was.", "In our tests the cohesive energies of 22 transition metals missed by 0.4 eV per atom on average, and a compound carries its elements' errors in proportion.", "The states at the Fermi level are averaged over about 0.1 eV.", "A label such as Ir1 counts that element's sites, in the structure's order.", "The formation energy is relative to hcp Y (ferromagnetic in r²SCAN, unlike the real metal; the moments lower that metal by about 40 meV per Y atom), fcc Ir and α-Ga.", "Our list of phases has no other structure of this formula, so none was compared."], "structure": {"cell": {"a": 8.366}, "sites": [["Y", "8c", 0.25, 0.25, 0.25], ["Ir", "2a", 0, 0, 0], ["Ir", "12d", 0.25, 0, 0.5], ["Ga", "12e", 0.3151, 0, 0]], "relaxed_in": "r²SCAN", "before_relaxation": {"source": "a calculated one from the Alexandria database", "space_group": "Im-3m", "cell": {"a": 8.43}, "sites": [["Y", "8c", 0.25, 0.25, 0.25], ["Ir", "2a", 0, 0, 0], ["Ir", "12d", 0.25, 0, 0.5], ["Ga", "12e", 0.3135, 0, 0]]}}, "values": {"formation_energy_eV_per_atom": -0.839, "energy_above_hull_meV_per_atom": 8, "cohesive_energy_eV_per_atom": 5.74, "band_gap_eV": 0.0, "states_at_fermi_level_per_eV_per_atom": 0.47, "unenhanced_sommerfeld_coefficient_mJ_per_K2_per_mol_of_atoms": 1.1, "density_g_per_cm3": 12.02, "volume_Å3_per_atom": 17.22, "magnetic_order": "none", "formation_energy_with_spin_orbit_eV_per_atom": -0.829, "band_gap_with_spin_orbit_eV": 0.0, "states_at_fermi_level_with_spin_orbit_per_eV_per_atom": 0.43, "dimensions_of_bonding": 3, "is_polar": false, "nearest_neighbours_Å": {"Ir–Ga": 2.6, "Y–Ir": 2.96}, "neighbours": {"Y": "6 Ir at 2.96 Å and 6 Ga at 3.01 Å [distorted cuboctahedron]", "Ir1": "6 Ga at 2.64 Å [octahedron]", "Ir2": "4 Ga at 2.60 Å, 4 Ir at 2.96 Å and 4 Y at 2.96 Å [distorted cuboctahedron]", "Ga": "5 Ir (4 at 2.60 and 1 at 2.64 Å) and 4 Y at 3.01 Å"}, "shortest_distances_of_other_pairs_Å": {"Ga–Ga": 3.09}, "lowest_mixture_of_other_formulas": [{"formula": "Y2Ir3Ga5", "space_group": "Ibam", "share_of_atoms": 0.647, "formation_energy_eV_per_atom": -0.843, "structure_is_from": "Alexandria"}, {"formula": "YIr2", "space_group": "Fd-3m", "share_of_atoms": 0.247, "formation_energy_eV_per_atom": -0.872, "structure_is_from": "the Materials Project"}, {"formula": "Y4Ir9Ga5", "space_group": "R-3m", "share_of_atoms": 0.106, "formation_energy_eV_per_atom": -0.817, "structure_is_from": "our own calculations"}], "energy_above_that_mixture_meV_per_atom": 8}, "notes_on_the_results": {"notes": ["The relaxed crystal is itself among the listed phases, one from Alexandria.", "No lower state came from starting with parallel or opposed spins."]}, "run_times": {"relaxation_and_ground_state": ["The learned potential PET-MAD, first guess at the structure, which DFT may not use (17 atoms): 8 s on 4 vCPUs (AMD EPYC).", "Our DFT code, r²SCAN single point, 8 runs (17 atoms): from 9 s (5×5×5 k-mesh, light settings) to 27 s (5×5×5 k-mesh, spin-polarised, light settings) on 4 vCPUs (AMD EPYC), summing to 2.0 min.", "Our DFT code, r²SCAN single point, 4 runs (spin-polarised, light settings): from 13 s to 22 s (both of those: 34 atoms, 54 k-points) on 16 vCPUs (AMD EPYC), summing to 70 s.", "Our DFT code, r²SCAN relaxation (17 atoms, 5×5×5 k-mesh, 4 steps): 7 s on 16 vCPUs (AMD EPYC).", "Our DFT code, r²SCAN single point with band energies (17 atoms, 6×6×6 k-mesh, bands at 47 k-points): 10 s on 16 vCPUs (AMD EPYC).", "Our DFT code, r²SCAN single point with density of states (17 atoms, 4×4×4 k-mesh, 8×8×8 k-mesh for the density of states): 21 s on 4 vCPUs (AMD EPYC).", "Our DFT code, r²SCAN+SOC single point with density of states (17 atoms, 4×4×4 k-mesh, 8×8×8 k-mesh for the density of states): 23 s on 16 vCPUs (AMD EPYC).", "Together these used 39 vCPU-minutes."]}}